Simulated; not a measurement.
{"material": "amorphous Si₃₇Te₄₀Se₂₃", "nominal_atomic_percent": {"Se": 23.0, "Si": 37.0, "Te": 40.0}, "how_its_cells_were_made": "A learned potential (a NEP) cooled 6 melts of about 100 atoms (starting temperature 1200 K) at 0.7 K/ps, under 0.3 GPa, and another, PET-MAD, annealed them. VASP, in r²SCAN+rVV10 without spin, then relaxed each glass's atoms and volume at 0 K. The melts were cooled under a load, which was chosen to bring six trial glasses near their measured densities. So fast a quench leaves more disorder than a real glass has, and the composition may really crystallise or unmix.", "cell": "Number 1 of 6. One cell's values scatter about the glass's.", "atoms_in_the_cell": {"Se": 23, "Si": 37, "Te": 40}, "structure": {"method": "A learned potential's quench, last relaxed in r²SCAN+rVV10 by our DFT code.", "cubic_cell_side_angstrom": 14.866, "positions_angstrom": {"Se": [[6.76, 9.21, 7.01], [2.26, 13.24, 8.49], [9.3, 7.03, 5.96], [10.38, 13.0, 13.61], [11.87, 1.9, 4.68], [2.7, 9.51, 8.87], [2.85, 5.39, 13.0], [4.5, 8.49, 11.86], [12.2, 4.32, 1.83], [5.4, 11.95, 9.88], [8.42, 10.01, 3.71], [9.61, 6.85, 2.25], [3.17, 9.0, 0.89], [5.81, 5.92, 7.23], [10.19, 10.54, 7.17], [0.31, 1.87, 5.85], [0.14, 11.83, 5.51], [14.62, 0.4, 2.39], [6.05, 0.34, 3.56], [11.3, 0.91, 0.82], [8.59, 3.17, 2.18], [5.58, 5.37, 10.78], [2.63, 14.23, 4.69]], "Si": [[3.22, 11.57, 9.78], [6.44, 3.76, 7.65], [6.65, 6.27, 14.19], [0.51, 10.08, 8.83], [7.6, 4.16, 13.57], [7.29, 12.72, 6.87], [13.14, 12.68, 10.97], [4.67, 13.42, 3.93], [13.16, 2.92, 6.3], [2.49, 10.54, 2.52], [10.25, 9.02, 2.74], [10.83, 12.37, 11.42], [9.92, 3.84, 13.62], [8.16, 9.77, 10.29], [2.43, 5.51, 0.39], [10.52, 3.06, 0.91], [13.93, 9.03, 2.72], [4.87, 6.4, 12.67], [8.77, 9.26, 5.88], [10.0, 0.37, 13.88], [7.66, 7.19, 7.56], [1.45, 7.51, 0.98], [6.5, 9.58, 12.08], [13.77, 0.61, 4.52], [4.01, 12.29, 1.96], [2.02, 0.3, 2.72], [13.84, 6.29, 7.88], [12.8, 8.23, 0.87], [6.66, 3.5, 11.49], [13.92, 3.94, 9.8], [2.74, 2.53, 2.42], [7.13, 0.62, 5.63], [7.23, 2.59, 0.42], [11.44, 6.31, 0.97], [4.27, 4.99, 1.7], [8.46, 11.39, 8.5], [0.34, 12.16, 7.8]], "Te": [[0.95, 4.78, 8.31], [9.15, 13.98, 5.65], [13.06, 13.25, 8.53], [11.13, 5.99, 13.33], [12.44, 2.26, 8.63], [5.57, 11.9, 12.85], [0.09, 11.21, 1.94], [2.85, 14.09, 0.59], [7.99, 8.36, 13.75], [14.59, 10.51, 11.28], [4.64, 2.67, 0.55], [0.96, 3.5, 0.9], [14.09, 8.68, 7.2], [2.4, 11.51, 12.2], [3.27, 2.66, 10.1], [11.05, 10.06, 0.58], [4.17, 2.66, 7.46], [13.83, 14.18, 12.85], [3.54, 4.3, 4.02], [14.55, 7.75, 14.02], [0.47, 7.03, 3.23], [5.96, 14.69, 7.73], [6.03, 11.33, 0.82], [12.76, 5.34, 5.79], [14.75, 3.17, 12.04], [8.63, 7.3, 9.85], [0.88, 0.69, 11.38], [2.65, 9.85, 4.86], [7.62, 3.11, 5.55], [7.53, 0.26, 14.43], [8.15, 3.2, 9.43], [10.46, 9.91, 11.42], [10.53, 1.99, 12.0], [9.27, 13.49, 9.8], [12.67, 6.12, 10.09], [5.19, 1.4, 11.58], [5.49, 11.56, 5.42], [12.81, 13.25, 5.12], [6.23, 6.47, 1.82], [12.1, 9.2, 4.44]]}}, "density": {"method": "The volume that VASP's r²SCAN+rVV10 gave after the learned potential's quench.", "known_error": "It was about 4% under the measured density in 32 chalcogenide glasses and films.", "g_per_cm3": 4.02}, "thermal_conductivity": {"method": "Calculated by the harmonic theory of Allen and Feldman, in r²SCAN+rVV10 without spin, by our plane-wave PAW DFT code. That relaxed the cell's atoms again at its volume, to 0.003 eV/Å, and found its force constants by perturbation theory, at 300 eV and Γ. They were interpolated to 4×4×4 wavevectors, with the long-ranged forces of the Born charges. A mode's diffusivity sums its couplings to the others by the heat flux, and we gave that sum's delta function a Gaussian's standard deviation of 0.42 meV, which is four spacings of the lower half of the modes. The modes have Bose–Einstein statistics, and the structure is frozen at every temperature. Anharmonicity, the long free paths of sound waves, any electrons' heat and a film's interfaces are left out.", "known_error": "It usually reads low, and it failed its check on changes. For about 35 chalcogenide glasses and films at room temperature, it gave a median of about 0.75 of the measured value, and 0.6 to 1.15 for eight in ten. Most bulk selenides read about 0.7, as did Ge₂Sb₂Te₅, the best-measured film, while one laboratory's films and two Te-rich glasses mostly read high. It followed the changes among bulk Ge–Ga–Se glasses, but among like tellurides it did worse than assuming none. Other temperatures are unchecked, and many such glasses soften or crystallise below 600 K.", "at_300_k_w_per_m_k": 0.131, "along_x_y_and_z_at_300_k_w_per_m_k": [0.116, 0.157, 0.12], "by_temperature_w_per_m_k": {"100 K": 0.113, "150 K": 0.121, "200 K": 0.126, "250 K": 0.129, "300 K": 0.131, "400 K": 0.133, "500 K": 0.134, "600 K": 0.134}}, "dielectric_response": {"method": "Perturbation theory in r²SCAN+rVV10 by our DFT code, on one shifted k-point, with the ions' part from the harmonic modes at Γ. One soft mode can dominate that part in a cell.", "known_error": "These weren't checked against measurements, and defect levels in a quenched cell's gap can inflate them. In 99 chalcogenide cells the electronic constant was a median 6% above that of a method in VASP, and the static one 9%. In this cell, the program warned that the k-points may be too few for this response.", "electronic_dielectric_constant": 7.52, "static_dielectric_constant": 11.3, "mean_born_charges_e": {"Se": -1.37, "Si": 1.67, "Te": -0.76}}, "run_times": ["r²SCAN+rVV10 relaxation, perturbation theory with a field and Allen–Feldman sums in our DFT code (100 atoms): 842 s on 16 vCPUs (AMD EPYC)."]}